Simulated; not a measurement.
{"formula": "BaSiO3", "space_group": "P2_12_12_1", "property": "large polarons", "method": {"name": "r²SCAN, by Fröhlich's model and Feynman's solution of it, from the band masses, the Born charges and the vibrations at Γ", "program": "dft", "known_error": "In our tests on six simple semiconductors and halides, the electrons' coupling lay within 20% of the value that follows from measurements in five (listed by Devreese, arXiv:cond-mat/0004497) and was half of it in CuCl (whose measured phonon we took from memory), and holes, edges of d or f bands and compounds of Pb, Bi or Po weren't tested."}, "notes": ["Masses are in electron masses, at the polar phonons' energy from each band edge, and α is the Fröhlich coupling. The model leaves out short-range forces, which can trap a carrier whatever its α.", "Here k is in the reciprocal vectors of the cell that is given.", "The remaining notes are on the crystal's structure and ground state.", "A real form can lie above another if it is made at high pressure or temperature. DFT can also misrank two forms, as r²SCAN puts rutile above anatase, and hcp Co above bcc.", "The gap in r²SCAN is typically 20 to 30% too narrow, by our tests."], "structure": {"cell": {"a": 4.589, "b": 5.617, "c": 12.473}, "sites": [["Ba", "4a", 0.2292, 0.1868, 0.1425], ["Si", "4a", 0.176, 0.8005, 0.9266], ["O", "4a", 0.177, 0.28, 0.5433], ["O", "4a", 0.2413, 0.0762, 0.9041], ["O", "4a", 0.2435, 0.6142, 0.8328]], "relaxed_in": "r²SCAN", "starting_structure": "a calculated one from the Materials Project"}, "values": {"electron_frohlich_coupling": 3.62, "electron_polaron_binding_meV": 149, "electron_polaron_mass_m_e": 1.0, "hole_frohlich_coupling": 16.5, "hole_polaron_binding_meV": null, "hole_polaron_mass_m_e": null, "mean_longitudinal_polar_phonon_meV": 39}, "ground_state": {"method": "r²SCAN", "program": "dft", "energy_above_hull_meV_per_atom": 15, "magnetic_order": "none"}, "notes_on_the_results": {"notes": ["ε∞ is 2.84 and ε₀ is 12.3, and 1/ε∞ − 1/ε₀, as a mean over directions, is 0.269. The longitudinal polar modes that screen most lie between 17 and 130 meV. One mean stands for them only roughly.", "Electrons, at Γ: the conductivity mass is 0.44, and α uses ⟨√m⟩² = 0.44. Summed over the polar modes, α is 3.62, and with a mean phonon of 39 meV the length √(ħ/2mω) is 14.9 Å. The polaron is bound by 149 meV, and its mass is 1.0.", "Holes, at a point near k = (0.4, 0, 0.11): the conductivity mass is 6.3, and α uses ⟨√m⟩² = 8.9. Summed over the polar modes, α is 16.49, and with a mean phonon of 39 meV the length √(ħ/2mω) is 3.3 Å. The polaron is bound by 1220 meV, and its mass is 9300. With the band's anisotropy, the coupling adds to the polaron's mass, to first order, as α = 18.94 would in a round band. By direction and band, the masses run from about 4.9 to 33 or more, so one mass stands for them only roughly. The polaron's binding and mass count as no value, since so strongly coupled a carrier may well trap itself and hop, which a large polaron's model doesn't describe.", "Each band within 0.12 eV of an edge is calculated out to 0.4 Å⁻¹ from it, and interpolated smoothly between the calculated directions. The conductivity mass is from the carriers' mean squared speed in those bands, by Boltzmann's weights. Their kT is set to two fifths of the phonons' energy, so that a parabolic band's current would be carried at that energy.", "For the coupling and the range of masses, a band is taken as a parabola in each direction, which understates α and the polaron's mass where it flattens further out. Where it doesn't reach the phonons' energy, the parabola is fitted where it comes nearest to that, and is rough. In the coupling, a split-off band counts by its Boltzmann factor at 300 K, or is left out if it's over 0.04 eV away and flat in some direction. A polaron's mass is the conductivity mass times the factor that Feynman's whole solution gives for the ellipsoid that best fits its band.", "The remaining notes are on the crystal's structure and ground state.", "The crystal lies 15 meV per atom above another structure of this formula, one from the Materials Project in space group C2/c."]}, "run_times": {"this_property": ["r²SCAN DFPT Γ-point phonons, permittivity and Born charges with their ground state (20 atoms, 32 k-points): 8.9 min on 16 vCPUs (AMD EPYC).", "r²SCAN single point with band energies, 2 runs (20 atoms, 32 k-points): 20 s (bands at 56 k-points) and 22 s (bands at 197 k-points) on 16 vCPUs.", "r²SCAN single point with band energies (20 atoms, 32 k-points, bands at 1 k-point): 11 s on 4 vCPUs (AMD EPYC).", "Together these used 2.6 vCPU-hours."]}}